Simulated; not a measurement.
{"formula": "AgNi2F6", "space_group": "P-1", "property": "relaxed structure and formation energy", "method": {"name": "r²SCAN+U (U = 2.4 eV on Ni)", "program": "dft", "known_error": "On oxides and halides with a U in our tests, it missed measured formation enthalpies by 0.03 eV per atom and volumes by 1% on average. Its competing phases and elements may have used any of our builds. Put on one zero, their energies agreed within 0.13 meV per atom in nine of ten, but about one magnetic run in fifty ended in another state."}, "notes": ["A learned potential took the relaxation's first steps, and DFT finished it. No distortion of lower symmetry was looked for, except any that an order of spins or orbitals brings, so the crystal may be unstable against one.", "The hull is built from a list of measured and predicted phases of these elements, in the same method. Most of those were relaxed by a learned potential and then loosely by DFT, which in a few left the potential's cell as it was.", "The energies of the metals with a U, and of O₂, F₂ and Cl₂, each have a shift that is fitted to measured formation enthalpies.", "In our tests on fluorides of Cr and Co, the method favoured the metal's higher valence by about 0.2 eV per metal atom, which bears on the energy above the hull.", "A label such as Ag1 counts that element's sites, in the structure's order.", "The formation energy is relative to fcc Ag, Ni's fitted energy and F₂'s fitted energy.", "r²SCAN+U can choose the wrong magnetic order, or give one to a crystal that really has none."], "caution": "Some of these results are doubtful; see the notes after them.", "values": {"formation_energy_eV_per_atom": -1.912, "energy_above_hull_meV_per_atom": 75, "band_gap_eV": 0.4, "gap_is_direct": false, "least_direct_gap_eV": 0.48, "density_g_per_cm3": 4.95, "volume_Å3_per_atom": 12.65, "magnetic_order": "ferrimagnetic", "kind_of_order_is_decided_in_this_method": false, "net_moment_μB_per_formula_unit": 3.67, "dimensions_of_bonding": 3, "is_polar": false, "nearest_neighbours_Å": {"Ni–F": 1.95, "Ag–F": 2.11}, "neighbours": {"Ag1": "6 F (2 at 2.11, 2 at 2.13 and 2 at 2.38 Å) [AgF₆ octahedron, uneven bonds, angles 78 to 102°]", "Ag2": "6 F (4 at 2.14 to 2.17 and 2 at 2.44 to 2.47 Å) [AgF₆ octahedron, uneven bonds, angles 86 to 93°]", "Ni1, Ni2 and Ni3": "6 F at 1.95 to 2.07 Å [NiF₆ octahedron, angles 77 to 98°]", "F1, F2, F3, F6, F7 and F8": "2 Ni at 2.00 to 2.07 Å and 1 Ag at 2.11 to 2.17 Å", "F4, F5 and F9": "2 Ni at 1.95 to 1.99 Å (95 to 103° apart) and 1 Ag at 2.38 to 2.47 Å"}, "shortest_distances_of_other_pairs_Å": {"Ni–Ni": 2.89, "Ag–Ni": 3.11}, "lowest_mixture_of_other_formulas": [{"formula": "NiF2", "space_group": "P4_2/mnm", "share_of_atoms": 0.667, "formation_energy_eV_per_atom": -2.309, "structure_is_from": "the Materials Project"}, {"formula": "AgF2", "space_group": "Pbca", "share_of_atoms": 0.333, "formation_energy_eV_per_atom": -1.342, "structure_is_from": "the Materials Project"}], "energy_above_that_mixture_meV_per_atom": 75}, "structure": {"cell": {"a": 4.653, "b": 9.117, "c": 9.235, "alpha": 119.06, "beta": 93.68, "gamma": 90.02}, "sites": [["Ag", "1a", 0, 0, 0], ["Ag", "2i", 0.4994, 0.6677, 0.3344], ["Ni", "2i", 0.0001, 0.9992, 0.3359], ["Ni", "2i", 0.0123, 0.6597, 0.6631], ["Ni", "2i", 0.0126, 0.656, 0.9953], ["F", "2i", 0.208, 0.1273, 0.8943], ["F", "2i", 0.2149, 0.1266, 0.2427], ["F", "2i", 0.219, 0.4494, 0.2324], ["F", "2i", 0.2218, 0.7944, 0.5838], ["F", "2i", 0.2282, 0.4491, 0.9129], ["F", "2i", 0.2286, 0.1045, 0.557], ["F", "2i", 0.2322, 0.7885, 0.2272], ["F", "2i", 0.2332, 0.4476, 0.5513], ["F", "2i", 0.2402, 0.7411, 0.8763]], "relaxed_in": "r²SCAN+U (U = 2.4 eV on Ni)", "before_relaxation": {"source": "a calculated one from the Alexandria database", "space_group": "P-3m1", "cell": {"a": 9.367, "c": 4.655}, "sites": [["Ag", "1a", 0, 0, 0], ["Ag", "2d", "1/3", "2/3", 0.4955], ["Ni", "6g", 0.3391, 0, 0], ["F", "6i", 0.1208, 0.8792, 0.7798], ["F", "6i", 0.215, 0.785, 0.2269], ["F", "6i", 0.4519, 0.5481, 0.7694]]}}, "notes_on_the_results": {"notes": ["The crystal's relaxation began in space group P-3m1 with 27 atoms in the primitive cell, and didn't keep that symmetry.", "Through its 6 F, Ag1 shares edges with 6 Ni. Through its 6 F, Ag2 shares corners with 12 Ni. Through its 6 F, each Ni shares edges with 1 Ag and 3 Ni, and corners with 4 Ag.", "Another structure of this formula, one from Alexandria in space group P4_2/mnm, lies 32 meV per atom below the crystal. That structure has a formation energy of −1.944 eV per atom and 12.2 Å³ per atom, and is listed with 18 atoms in its primitive cell. On its own mesh of k-points, that structure's gap is 0.4 eV in r²SCAN+U (a full calculation may find another magnetic order, and a gap that differs by about 1 eV).", "The magnetic order is undecided, since the states that were compared may fill their orbitals differently.", "Occupations of the d shells' natural orbitals, out of 1 for each spin, with U = 2.4 eV on Ni: Ni1, majority 1.00 × 3, 0.99 × 2 and minority 1.00 × 3, 0.11, 0.10; Ni3, majority 1.00 × 4, 0.99 and minority 1.00 × 2, 0.99, 0.12, 0.09; Ni2, majority 1.00 × 3, 0.99 × 2 and minority 1.00 × 3, 0.11, 0.10.", "The electrons with a U may settle in several states, and this is the lowest that a search found in this cell.", "The band gap is indirect, from Γ to the zone-boundary point k = (0.5, 0, 0). Both edges of the gap belong to the majority spin. The least direct gap within one spin lies at the zone-boundary point k = (0.5, 0, 0). Here k is in the reciprocal axes of the conventional cell.", "The crystal has moments on Ag, which has no U, and in our tests on such compounds the gap in r²SCAN+U was typically a third of HSE06's."]}, "run_times": {"relaxation_and_ground_state": ["The learned potential PET-OMat, first guess at the structure, which DFT may not use (27 atoms): 8 s on 4 vCPUs (Intel Xeon).", "r²SCAN+U single point, 3 runs (27 atoms): from 20 s (112 k-points, light settings) to 72 s (36 k-points, spin-polarised) on 4 vCPUs (Intel Xeon), summing to 2.2 min.", "r²SCAN+U single point, 104 runs: from 7 s (27 atoms, 60 k-points, light settings) to 4.7 min (27 atoms, 112 k-points, spin-polarised, light settings) on 16 vCPUs, summing to 1.8 h.", "r²SCAN+U search for the lowest filling of the orbitals, 2 runs (27 atoms, spin-polarised, light settings): 58 s (12 k-points) and 6.0 min (9 k-points) on 4 vCPUs (Intel Xeon).", "r²SCAN+U relaxation, 21 runs (spin-polarised): from 37 s (27 atoms, 128 k-points, 6 steps) to 9.3 min (27 atoms, 128 k-points, 13 steps) on 16 vCPUs, summing to 64 min.", "r²SCAN+U single point with band energies, 2 runs (27 atoms, 112 k-points, spin-polarised): 48 s (bands at 14 k-points) and 2.0 min (bands at 215 k-points) on 16 vCPUs (Intel Xeon).", "Together these used 47 vCPU-hours."]}}